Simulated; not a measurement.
{"formula": "RhSbO4", "space_group": "P2_1/c", "property": "band gap", "method": {"name": "HSE06, without phonons or spin–orbit coupling, but for the values that name the coupling", "program": "dft", "known_error": "In our tests on 13 compounds of Ru, Rh or Os without moments, to which it gave under 2.3 eV, HSE06's gap was always wider than the measured one, by 0.35 eV on average."}, "notes": ["HSE06's band edges were sought on its k-mesh, at points where the ground state's bands lie at or near their edges, and where its own levels pointed to a narrower gap. So a place that symmetry doesn't fix is usually taken from those bands, and is only rough.", "The change that spin–orbit coupling makes to the gap is from HSE06 made self-consistent with it.", "Coordinates of k are in the reciprocal axes of the conventional cell."], "caution": "The crystal's structure or ground state is in some doubt; see the notes after the results.", "values": {"band_gap_eV": 2.41, "gap_type": "indirect", "valence_top_at": "Γ", "conduction_bottom_at": "near k = (0.4, 0.28, −0.21)", "least_direct_gap_eV": 2.49, "least_direct_gap_at": "Γ", "band_gap_with_spin_orbit_eV": 2.41, "least_direct_gap_with_spin_orbit_eV": 2.49}, "structure": {"cell": {"a": 5.54, "b": 4.66, "c": 5.605, "beta": 111.96}, "sites": [["Rh", "2a", 0, 0, 0], ["Sb", "2d", 0.5, 0, 0.5], ["O", "4e", 0.1591, 0.1875, 0.3533], ["O", "4e", 0.3518, 0.6943, 0.6587]], "relaxed_in": "r²SCAN", "starting_structure": "a calculated one from the Alexandria database"}, "ground_state": {"method": "r²SCAN", "program": "dft", "energy_above_hull_meV_per_atom": 5, "band_gap_eV": 0.9, "band_gap_with_spin_orbit_eV": 0.91, "magnetic_order": "none"}, "notes_on_the_results": {"notes": ["The remaining notes are on the crystal's structure and ground state.", "The crystal lies 5 meV per atom above another structure of this formula, one from the Materials Project in space group I4_1md."]}, "run_times": {"this_property": ["HSE06 single point with band energies, 2 runs (12 atoms): 9 s (30 k-points, bands at 2 k-points) and 20 s (126 k-points, bands at 7 k-points) on 16 vCPUs (AMD EPYC).", "HSE06+SOC single point with band energies (12 atoms, 30 k-points, bands at 2 k-points): 62 s on 16 vCPUs (AMD EPYC).", "Together these used 24 vCPU-minutes."]}}